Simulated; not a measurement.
{"series": "The ions of TiF₄₋ₙ(OH)ₙ, in the gas", "what_changes": "the number of F ligands that OH replaces, n", "about": "These values are gathered from the members' own records, and the series may have further members that aren't given here. A pair of members is compared in the methods that have both. The methods disagree on it if two put it in opposite orders, each by more than any stated margin, and it's otherwise too close to tell if one is within that margin. Signs are counted likewise. A percentage is null where the mean size is within the margin. Agreement between methods doesn't show that they're right.", "quantities": [{"quantity": "the vertical ionisation energy, in eV", "methods_and_checks": ["Single points in PySCF, in a triple-zeta basis with diffuse functions (quadruple zeta for CCSD(T)), on ωB97X-D3(BJ) structures, with a shared spin–orbit shift and, unless the value is vertical, zero-point energy. A member may never have been made. The check that follows covers only the members that are marked as within it. On 24 measured vertical ionisation energies of transition metals' compounds (d⁰ and d¹⁰ halides and oxides, metallocenes and two carbonyls), ωB97M-V is off by a mean of 0.22 eV (2.3%), which passes the limit of 5% that was set beforehand, as do its trends."], "members": [{"member": "TiF4", "note": "It's within the check.", "ωB97M-V": 15.35, "PBE0-D3(BJ)": 14.92, "r²SCAN-D4": 14.33, "B2GP-PLYP-D3(BJ)": 15.38, "CCSD(T)": 15.54}, {"member": "TiF3(OH)", "ωB97M-V": 13.12, "PBE0-D3(BJ)": 12.95, "r²SCAN-D4": 12.72, "B2GP-PLYP-D3(BJ)": 13.13, "CCSD(T)": 13.19}, {"member": "TiF2(OH)2", "ωB97M-V": 12.52, "PBE0-D3(BJ)": 12.22, "r²SCAN-D4": 11.9, "B2GP-PLYP-D3(BJ)": 12.52, "CCSD(T)": 12.58}, {"member": "TiF(OH)3", "ωB97M-V": 12.08, "PBE0-D3(BJ)": 11.68, "r²SCAN-D4": 11.33, "B2GP-PLYP-D3(BJ)": 12.05, "CCSD(T)": 12.13}, {"member": "Ti(OH)4", "ωB97M-V": 11.43, "PBE0-D3(BJ)": 11.03, "r²SCAN-D4": 10.61, "B2GP-PLYP-D3(BJ)": 11.45, "CCSD(T)": 11.48}], "agreement": {"margin": 0.05, "all methods": {"on_each_member's_sign": {"agree": 5, "disagree": 0}, "on_each_pair's_order": {"agree": 10, "disagree": 0}}, "PBE0-D3(BJ) against ωB97M-V": {"on_each_member's_sign": {"agree": 5, "disagree": 0}, "on_each_pair's_order": {"agree": 10, "disagree": 0}, "mean_difference": -0.34, "mean_absolute_difference_as_percent_of_the_mean_size": 2.6, "mean_absolute_difference_in_changes_between_members_as_percent_of_their_mean_size": 7.0}, "r²SCAN-D4 against ωB97M-V": {"on_each_member's_sign": {"agree": 5, "disagree": 0}, "on_each_pair's_order": {"agree": 10, "disagree": 0}, "mean_difference": -0.722, "mean_absolute_difference_as_percent_of_the_mean_size": 5.6, "mean_absolute_difference_in_changes_between_members_as_percent_of_their_mean_size": 16.2}, "B2GP-PLYP-D3(BJ) against ωB97M-V": {"on_each_member's_sign": {"agree": 5, "disagree": 0}, "on_each_pair's_order": {"agree": 10, "disagree": 0}, "mean_difference": 0.006, "mean_absolute_difference_as_percent_of_the_mean_size": 0.1, "mean_absolute_difference_in_changes_between_members_as_percent_of_their_mean_size": 1.6}, "CCSD(T) against ωB97M-V": {"on_each_member's_sign": {"agree": 5, "disagree": 0}, "on_each_pair's_order": {"agree": 10, "disagree": 0}, "mean_difference": 0.084, "mean_absolute_difference_as_percent_of_the_mean_size": 0.7, "mean_absolute_difference_in_changes_between_members_as_percent_of_their_mean_size": 3.4}}}, {"quantity": "the adiabatic ionisation energy, in eV", "methods_and_checks": ["Single points in PySCF, in a triple-zeta basis with diffuse functions (quadruple zeta for CCSD(T)), on ωB97X-D3(BJ) structures, with a shared spin–orbit shift and, unless the value is vertical, zero-point energy. A member may never have been made. Each ion has the lowest form that any start reached. Other isomers weren't searched for, and may lie lower. The check that follows covers only the members that are marked as within it. On 23 measured adiabatic ionisation energies of transition metals' compounds (small oxides, carbonyls, Cp compounds and three monofluorides), ωB97M-V is off by a mean of 0.22 eV (2.9%), which passes the limit of 5% that was set beforehand, as do its trends."], "members": [{"member": "TiF4", "ωB97M-V": 14.38, "PBE0-D3(BJ)": 14.31, "r²SCAN-D4": 14.32, "B2GP-PLYP-D3(BJ)": 14.41, "CCSD(T)": 14.47}, {"member": "TiF3(OH)", "ωB97M-V": 12.06, "PBE0-D3(BJ)": 11.98, "r²SCAN-D4": 11.94, "B2GP-PLYP-D3(BJ)": 12.09, "CCSD(T)": 12.16}, {"member": "TiF2(OH)2", "ωB97M-V": 11.42, "PBE0-D3(BJ)": 11.32, "r²SCAN-D4": 11.26, "B2GP-PLYP-D3(BJ)": 11.42, "CCSD(T)": 11.49}, {"member": "TiF(OH)3", "ωB97M-V": 10.85, "PBE0-D3(BJ)": 10.76, "r²SCAN-D4": 10.71, "B2GP-PLYP-D3(BJ)": 10.84, "CCSD(T)": 10.91}, {"member": "Ti(OH)4", "ωB97M-V": 10.37, "PBE0-D3(BJ)": 10.25, "r²SCAN-D4": 10.19, "B2GP-PLYP-D3(BJ)": 10.34, "CCSD(T)": 10.42}], "agreement": {"margin": 0.05, "all methods": {"on_each_member's_sign": {"agree": 5, "disagree": 0}, "on_each_pair's_order": {"agree": 10, "disagree": 0}}, "PBE0-D3(BJ) against ωB97M-V": {"on_each_member's_sign": {"agree": 5, "disagree": 0}, "on_each_pair's_order": {"agree": 10, "disagree": 0}, "mean_difference": -0.092, "mean_absolute_difference_as_percent_of_the_mean_size": 0.8, "mean_absolute_difference_in_changes_between_members_as_percent_of_their_mean_size": 1.3}, "r²SCAN-D4 against ωB97M-V": {"on_each_member's_sign": {"agree": 5, "disagree": 0}, "on_each_pair's_order": {"agree": 10, "disagree": 0}, "mean_difference": -0.132, "mean_absolute_difference_as_percent_of_the_mean_size": 1.1, "mean_absolute_difference_in_changes_between_members_as_percent_of_their_mean_size": 3.0}, "B2GP-PLYP-D3(BJ) against ωB97M-V": {"on_each_member's_sign": {"agree": 5, "disagree": 0}, "on_each_pair's_order": {"agree": 10, "disagree": 0}, "mean_difference": 0.004, "mean_absolute_difference_as_percent_of_the_mean_size": 0.2, "mean_absolute_difference_in_changes_between_members_as_percent_of_their_mean_size": 1.7}, "CCSD(T) against ωB97M-V": {"on_each_member's_sign": {"agree": 5, "disagree": 0}, "on_each_pair's_order": {"agree": 10, "disagree": 0}, "mean_difference": 0.074, "mean_absolute_difference_as_percent_of_the_mean_size": 0.6, "mean_absolute_difference_in_changes_between_members_as_percent_of_their_mean_size": 1.4}}}, {"quantity": "the adiabatic electron affinity, in eV", "methods_and_checks": ["Single points in PySCF, in a triple-zeta basis with diffuse functions (quadruple zeta for CCSD(T)), on ωB97X-D3(BJ) structures, with a shared spin–orbit shift and, unless the value is vertical, zero-point energy. A member may never have been made. Each ion has the lowest form that any start reached. Other isomers weren't searched for, and may lie lower. The check that follows covers only the members that are marked as within it. On 36 measured adiabatic electron affinities of transition metals' compounds (mostly oxides and carbonyls, with only two halides), ωB97M-V is off by a mean of 0.20 eV (9.8%), which passes the limit of 12% that was set beforehand, as do its trends."], "members": [{"member": "TiF4", "ωB97M-V": 1.76, "PBE0-D3(BJ)": 1.57, "r²SCAN-D4": 1.15, "B2GP-PLYP-D3(BJ)": 1.63, "CCSD(T)": 1.65}, {"member": "TiF3(OH)", "ωB97M-V": 1.37, "PBE0-D3(BJ)": 1.18, "r²SCAN-D4": 0.8, "B2GP-PLYP-D3(BJ)": 1.22, "CCSD(T)": 1.25}, {"member": "TiF2(OH)2", "ωB97M-V": 1.05, "PBE0-D3(BJ)": 0.87, "r²SCAN-D4": 0.54, "B2GP-PLYP-D3(BJ)": 0.89, "CCSD(T)": 0.92}, {"member": "TiF(OH)3", "ωB97M-V": 0.75, "PBE0-D3(BJ)": 0.56, "r²SCAN-D4": 0.24, "B2GP-PLYP-D3(BJ)": 0.58, "CCSD(T)": 0.62}, {"member": "Ti(OH)4", "ωB97M-V": 0.51, "PBE0-D3(BJ)": 0.31, "r²SCAN-D4": 0.03, "B2GP-PLYP-D3(BJ)": 0.32, "CCSD(T)": 0.36}], "agreement": {"margin": 0.05, "all methods": {"on_each_member's_sign": {"agree": 4, "disagree": 0, "too_close_to_tell": 1}, "on_each_pair's_order": {"agree": 10, "disagree": 0}}, "PBE0-D3(BJ) against ωB97M-V": {"on_each_member's_sign": {"agree": 5, "disagree": 0}, "on_each_pair's_order": {"agree": 10, "disagree": 0}, "mean_difference": -0.19, "mean_absolute_difference_as_percent_of_the_mean_size": 17.5, "mean_absolute_difference_in_changes_between_members_as_percent_of_their_mean_size": 1.3}, "r²SCAN-D4 against ωB97M-V": {"on_each_member's_sign": {"agree": 4, "disagree": 0, "too_close_to_tell": 1}, "on_each_pair's_order": {"agree": 10, "disagree": 0}, "mean_difference": -0.536, "mean_absolute_difference_as_percent_of_the_mean_size": 49.3, "mean_absolute_difference_in_changes_between_members_as_percent_of_their_mean_size": 10.3}, "B2GP-PLYP-D3(BJ) against ωB97M-V": {"on_each_member's_sign": {"agree": 5, "disagree": 0}, "on_each_pair's_order": {"agree": 10, "disagree": 0}, "mean_difference": -0.16, "mean_absolute_difference_as_percent_of_the_mean_size": 14.7, "mean_absolute_difference_in_changes_between_members_as_percent_of_their_mean_size": 4.5}, "CCSD(T) against ωB97M-V": {"on_each_member's_sign": {"agree": 5, "disagree": 0}, "on_each_pair's_order": {"agree": 10, "disagree": 0}, "mean_difference": -0.128, "mean_absolute_difference_as_percent_of_the_mean_size": 11.8, "mean_absolute_difference_in_changes_between_members_as_percent_of_their_mean_size": 2.9}}}, {"quantity": "the peak of the total cross section for ionisation by electrons, in Å²", "methods_and_checks": ["The binary-encounter-Bethe (BEB) model, on PySCF's Hartree–Fock orbitals with its threshold moved to DFT's ionisation energy, or on G₀W₀'s levels from ωB97X-D3(BJ). Both have core potentials beyond Ne. On 1 measured peak cross section of a transition metal's compound, BEB on Hartree–Fock's levels is off by 0.30 Å² (2.0%), but that is too few to judge."], "members": [{"member": "TiF4", "BEB on Hartree–Fock's levels": 6.53, "BEB on G₀W₀'s levels": 7.68}, {"member": "TiF3(OH)", "BEB on Hartree–Fock's levels": 7.1, "BEB on G₀W₀'s levels": 8.62}, {"member": "TiF2(OH)2", "BEB on Hartree–Fock's levels": 8.18, "BEB on G₀W₀'s levels": 9.65}, {"member": "TiF(OH)3", "BEB on Hartree–Fock's levels": 8.91, "BEB on G₀W₀'s levels": 10.7}, {"member": "Ti(OH)4", "BEB on Hartree–Fock's levels": 10.4, "BEB on G₀W₀'s levels": 11.9}], "agreement": {"BEB on G₀W₀'s levels against BEB on Hartree–Fock's levels": {"on_each_member's_sign": {"agree": 5, "disagree": 0}, "on_each_pair's_order": {"agree": 10, "disagree": 0}, "mean_difference": 1.49, "mean_absolute_difference_as_percent_of_the_mean_size": 18.1, "mean_absolute_difference_in_changes_between_members_as_percent_of_their_mean_size": 13.9}}}, {"quantity": "the mean static electronic polarisability, in Å³", "methods_and_checks": ["ωB97M-V without its VV10 term, in PySCF, with all electrons in x2c-TZVPPall and diffuse functions. The polarisability is the electronic part alone, from the dipole in small static fields. The check that follows covers only the members that are marked as within it. On 16 measured polarisabilities (of hydrides, halides, three metallocenes and OsO4), ωB97M-V is off by a mean of 0.31 Å³ (3.6%), which passes the limit of 6% that was set beforehand, as do its trends."], "members": [{"member": "TiF4", "ωB97M-V": 4.89}, {"member": "TiF3(OH)", "ωB97M-V": 5.64}, {"member": "TiF2(OH)2", "ωB97M-V": 6.41}, {"member": "TiF(OH)3", "ωB97M-V": 7.18}, {"member": "Ti(OH)4", "ωB97M-V": 8.0}]}]}